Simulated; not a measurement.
{"material": "IrTe2", "space_group": "P-1 (2)", "method": "Plane-wave PAW DFT in our DFT code, on a perfect, fully ordered crystal, which may really be disordered, or stable only at another pressure or temperature. The main method, r²SCAN, relaxed it at 0 K within its space group, and searched its primitive cell for a lower electronic or magnetic state. Its Fermi surface is in r²SCAN, PBEsol, LAK (the meta-GGA of Lebeda, Aschebrock and Kümmel), HSE06 and r²SCAN with spin–orbit coupling, all from that structure and any moments, with no further search. Spin–orbit coupling is left out unless it's named. The interpolated bands were cut into sheets at a row of energies, for a thermal mean at 295 K, and Chambers's formula was summed over the electrons' semiclassical orbits on them, without magnetic breakdown. Except in any section on phonons, the scattering isn't calculated. Every state is assumed to have either the same mean free path λ or the same relaxation time, whose size then cancels from the weak-field Hall coefficient. In r²SCAN, PBEsol, LAK and r²SCAN with spin–orbit coupling the sheets are the program's coarser ones, since the run with the usual ones failed. The Hall tensors for assumed scattering in r²SCAN, PBEsol, LAK and r²SCAN with spin–orbit coupling, at 295 K, and any bands' parts of them, come instead from further runs, in which our own code summed the weak-field limit of Chambers's formula over the sheets' triangles, with no orbits. Those sheets were cut at the usual accuracy.", "definitions": "The Hall tensor R is that of E = (R B) × J, and is negative for electrons. Its mean is a third of its trace. The Hall density is 1/|eR|, from that mean, and counts the carriers only for a single round pocket. ρλ is the resistivity times an equal path, and its mean is that of the mean conductivity. The Hall mobility is the size of the mean R over the mean resistivity, so in an anisotropic metal it mixes directions. It's left out where the anisotropy is extreme, or puts it above the mobility for every choice of axes. The ballistic conductance is per area of the named plane. x lies along a, y in the plane of a and b, and z at right angles to both.", "tests": "Our tests, as shares of a Hall tensor's largest component (or of 0.5e-10 m³/C, if that is more), for assumed scattering: in the main method, finer meshes and sheets moved about 4,000 metals' tensors at 0 K by a median 0.3%, about one in 100 by over 10%, and the worst by 56%. Our own sum over the triangles stands in for the orbits where the usual sheets failed, where ρλ differs over tenfold between directions, or where the tensors at 0 and 295 K lie very far apart. In PBEsol, VASP with BoltzTraP2 repeated 131 cells of up to 8 atoms within a median 2.5% for equal paths and 5% for equal times, though a tenth were over about 20% off, and the worst 73%. The finer settings moved the mean transverse magnetoresistance at 100 T nm by a median 0.3% of itself and up to 20%, where it's over 0.001%. HSE06's k-mesh is twice as coarse as the others', and neither it nor the phonons' meshes were tested.", "lab_check": "Our Hall coefficients missed their lab check, which was fixed beforehand for equal paths. In 15 nonmagnetic compounds at room temperature, two of them silicides and none an aluminide, the main method's differed from the measured ones by a median 59%, with one sign wrong, and 5 of 14 elements' signs were wrong too. For equal times the compounds' differed by 57%, with no sign wrong. With the phonons' own scattering they differed by 39%, with no sign wrong, in the 14 that gave a value. Most of the measurements are of films or were read off figures, and three doubtful ones were left out. Other studies of three of our worst misses, which we looked for only afterwards, differ from those used by up to tenfold and lie nearer to ours, so these figures may overstate our errors up to twofold.", "series": ["The Ir–Te system: Hall coefficients"], "doubts": ["Dispersion may matter to its structure, and was left out, so any weakly bound layers or chains may lie too far apart.", "Some of these results are doubtful; see the notes after them."], "with_the_phonons'_scattering": "Its phonons weren't calculated, so its stability is unchecked too.", "Hall_coefficient_at_295_K_for_assumed_scattering_1e-10_m3_C": {"r²SCAN": {"equal_mean_free_paths": {"xx": 2.81, "xy": 2.03, "xz": 3.82, "yx": 0.729, "yy": 3.54, "yz": 2.12, "zx": 0.666, "zy": 0.797, "zz": 3.18, "mean": 3.18}, "equal_relaxation_times": {"xx": 0.66, "xy": 1.06, "xz": 2.08, "yx": 0.373, "yy": 1.43, "yz": 2.58, "zx": 0.243, "zy": 0.396, "zz": -2.5, "mean": -0.134}}, "PBEsol": {"equal_mean_free_paths": {"xx": 2.76, "xy": 1.14, "xz": 3.34, "yx": 0.308, "yy": 4.0, "yz": 2.05, "zx": 0.648, "zy": 0.735, "zz": 3.22, "mean": 3.33}, "equal_relaxation_times": {"xx": 0.057, "xy": 0.845, "xz": 2.02, "yx": 0.266, "yy": 1.15, "yz": 2.34, "zx": 0.263, "zy": 0.4, "zz": -2.55, "mean": -0.448}}, "LAK": {"equal_mean_free_paths": {"xx": 2.23, "xy": 2.68, "xz": 3.53, "yx": 0.969, "yy": 4.39, "yz": 2.38, "zx": 0.564, "zy": 0.809, "zz": 3.14, "mean": 3.25}, "equal_relaxation_times": {"xx": 1.14, "xy": 1.45, "xz": 2.19, "yx": 0.51, "yy": 2.26, "yz": 2.84, "zx": 0.228, "zy": 0.366, "zz": -2.71, "mean": 0.231}}, "HSE06": {"equal_mean_free_paths": {"xx": 2.86, "xy": 1.32, "xz": 2.35, "yx": 0.394, "yy": 4.67, "yz": 2.19, "zx": 0.411, "zy": 0.67, "zz": 3.05, "mean": 3.53}, "equal_relaxation_times": {"xx": 1.27, "xy": 0.917, "xz": 1.74, "yx": 0.305, "yy": 2.21, "yz": 3.07, "zx": 0.187, "zy": 0.474, "zz": -2.4, "mean": 0.361}}, "r²SCAN with spin–orbit coupling": {"equal_mean_free_paths": {"xx": 5.02, "xy": 2.79, "xz": 2.0, "yx": 1.3, "yy": 6.42, "yz": 3.08, "zx": 0.099, "zy": 0.29, "zz": 0.944, "mean": 4.13}, "equal_relaxation_times": {"xx": 3.72, "xy": 1.26, "xz": 1.29, "yx": 0.567, "yy": 3.8, "yz": 3.04, "zx": 0.005, "zy": 0.071, "zz": -2.56, "mean": 1.65}}}, "its_mean_for_equal_paths": {"sign": "All 5 methods with a value have it positive, though they share that assumption.", "range_across_methods_1e-10_m3_C": 0.95, "as_percent_of_their_mean_size": 27.0, "equal_times_give_the_opposite_sign_in": ["r²SCAN", "PBEsol"]}, "from_that_mean": {"LAK": {"sign": "as of holes", "Hall_density_1e22_per_cm3": 1.92, "Hall_density_per_atom": 0.482, "Hall_mobility_for_each_nm_of_path_cm2_V_s": 1.11}, "HSE06": {"sign": "as of holes", "Hall_density_1e22_per_cm3": 1.77, "Hall_density_per_atom": 0.445, "Hall_mobility_for_each_nm_of_path_cm2_V_s": 1.21}, "r²SCAN with spin–orbit coupling": {"sign": "as of holes", "Hall_density_1e22_per_cm3": 1.51, "Hall_density_per_atom": 0.38, "Hall_mobility_for_each_nm_of_path_cm2_V_s": 1.32}}, "by_band_in_r²SCAN_for_equal_paths": {"about": "The bands near the Fermi level, upwards in energy, but for those with next to no part. Two that a screw axis sticks together on a face of the zone count as one.", "bands": [{"percent_of_the_conductivity": 0.0, "part_of_the_mean_Hall_coefficient_1e-10_m3_C": 0.014}, {"percent_of_the_conductivity": 4.9, "part_of_the_mean_Hall_coefficient_1e-10_m3_C": 2.25}, {"percent_of_the_conductivity": 13.2, "part_of_the_mean_Hall_coefficient_1e-10_m3_C": 4.05}, {"percent_of_the_conductivity": 36.5, "part_of_the_mean_Hall_coefficient_1e-10_m3_C": -0.8}, {"percent_of_the_conductivity": 25.4, "part_of_the_mean_Hall_coefficient_1e-10_m3_C": -1.35}, {"percent_of_the_conductivity": 20.0, "part_of_the_mean_Hall_coefficient_1e-10_m3_C": -0.993}]}, "magnetoresistance": {"about": "The rise of the resistivity in a field, in % and to no finer than 0.001, for equal paths. It depends only on the field times the path. A mean is over fields and currents along x, y and z. These values have no lab check.", "transverse_mean": {"r²SCAN": {"100 T nm": 3.3, "1000 T nm": 87.0}, "PBEsol": {"100 T nm": 3.5, "1000 T nm": 92.0}, "LAK": {"100 T nm": 3.2, "1000 T nm": 81.0}, "HSE06": {"100 T nm": 2.9, "1000 T nm": 71.0}, "r²SCAN with spin–orbit coupling": {"100 T nm": 2.1, "1000 T nm": 69.0}}, "longitudinal_mean": {"r²SCAN": {"100 T nm": 1.6, "1000 T nm": 27.0}, "PBEsol": {"100 T nm": 1.6, "1000 T nm": 28.0}, "LAK": {"100 T nm": 1.6, "1000 T nm": 28.0}, "HSE06": {"100 T nm": 1.6, "1000 T nm": 30.0}, "r²SCAN with spin–orbit coupling": {"100 T nm": 1.1, "1000 T nm": 24.0}}, "in_r²SCAN_at_100_T_nm": {"field along x": {"current along x": 0.35, "current along y": 1.3, "current along z": 4.8}, "field along y": {"current along x": 0.56, "current along y": 1.4, "current along z": 8.2}, "field along z": {"current along x": 1.6, "current along y": 3.5, "current along z": 2.9}}}, "Fermi_surface": {"r²SCAN": {"rho_lambda_1e-16_ohm_m2": {"xx": 16.9, "xy": -1.21, "xz": 0.805, "yx": -1.21, "yy": 34.9, "yz": 12.8, "zx": 0.805, "zy": 12.8, "zz": 79.9, "mean": 29.0}, "mean_speed_1e5_m_s": 5.99, "ballistic_conductance_1e15_S_m2": {"(001)": 0.146, "(100)": 0.363, "(010)": 0.242, "(110)": 0.313, "(101)": 0.343, "(011)": 0.21, "(111)": 0.296}}, "PBEsol": {"rho_lambda_1e-16_ohm_m2": {"xx": 16.4, "xy": -1.19, "xz": 0.808, "yx": -1.19, "yy": 34.0, "yz": 11.3, "zx": 0.808, "zy": 11.3, "zz": 76.4, "mean": 28.2}, "mean_speed_1e5_m_s": 5.74, "ballistic_conductance_1e15_S_m2": {"(001)": 0.15, "(100)": 0.374, "(010)": 0.248, "(110)": 0.322, "(101)": 0.354, "(011)": 0.216, "(111)": 0.305}}, "LAK": {"rho_lambda_1e-16_ohm_m2": {"xx": 16.8, "xy": -1.27, "xz": 0.823, "yx": -1.27, "yy": 36.6, "yz": 13.6, "zx": 0.823, "zy": 13.6, "zz": 78.4, "mean": 29.2}, "mean_speed_1e5_m_s": 6.07, "ballistic_conductance_1e15_S_m2": {"(001)": 0.147, "(100)": 0.361, "(010)": 0.236, "(110)": 0.311, "(101)": 0.342, "(011)": 0.203, "(111)": 0.294}}, "HSE06": {"rho_lambda_1e-16_ohm_m2": {"xx": 17.1, "xy": -1.34, "xz": 0.872, "yx": -1.34, "yy": 36.6, "yz": 15.3, "zx": 0.872, "zy": 15.3, "zz": 76.2, "mean": 29.1}, "mean_speed_1e5_m_s": 7.0, "ballistic_conductance_1e15_S_m2": {"(001)": 0.154, "(100)": 0.358, "(010)": 0.236, "(110)": 0.312, "(101)": 0.338, "(011)": 0.202, "(111)": 0.294}}, "r²SCAN with spin–orbit coupling": {"rho_lambda_1e-16_ohm_m2": {"xx": 18.3, "xy": -1.5, "xz": 0.969, "yx": -1.5, "yy": 36.8, "yz": 14.9, "zx": 0.969, "zy": 14.9, "zz": 92.1, "mean": 31.4}, "mean_speed_1e5_m_s": 5.28, "ballistic_conductance_1e15_S_m2": {"(001)": 0.135, "(100)": 0.335, "(010)": 0.227, "(110)": 0.294, "(101)": 0.317, "(011)": 0.195, "(111)": 0.277}}}, "at_0_K": {"Hall_coefficient_1e-10_m3_C": {"r²SCAN": {"equal_mean_free_paths": {"xx": 1.98, "xy": 3.73, "xz": 5.17, "yx": 1.48, "yy": 3.03, "yz": 2.16, "zx": 0.837, "zy": 0.882, "zz": 3.34, "mean": 2.78}, "equal_relaxation_times": {"xx": 0.582, "xy": 1.59, "xz": 2.51, "yx": 0.592, "yy": 1.47, "yz": 2.67, "zx": 0.29, "zy": 0.431, "zz": -2.42, "mean": -0.123}}}, "largest_change_of_a_component_with_finer_meshes_and_sheets_in_r²SCAN": {"equal_mean_free_paths": {"1e-10_m3_C": 0.015, "percent_of_the_largest_component": 0.3}, "equal_relaxation_times": {"1e-10_m3_C": 0.026, "percent_of_the_largest_component": 1.0}}}, "copper_calculated_likewise": {"Hall_coefficient_at_295_K_1e-10_m3_C": {"with_the_phonons'_scattering": {"r²SCAN": -0.399, "PBEsol": -0.389, "RPBE": -0.477}, "equal_mean_free_paths": {"r²SCAN": -0.357, "PBEsol": -0.358, "LAK": -0.35, "HSE06": -0.375}, "equal_relaxation_times": {"r²SCAN": -0.452, "PBEsol": -0.453, "LAK": -0.444, "HSE06": -0.472}}, "transverse_magnetoresistance_at_100_T_nm_percent": {"r²SCAN": 0.027, "PBEsol": 0.027, "LAK": 0.027, "HSE06": 0.028}}, "structure_in_r²SCAN": {"conventional_cell": {"lengths_A": [3.9883, 6.8269, 14.6147], "angles_deg": [97.14, 92.44, 106.77]}, "primitive_vectors_A": [[3.9883, 0.0, 0.0], [-1.97, 6.5365, 0.0], [-0.6213, -2.0855, 14.4518]], "fractional_sites": [["Ir", 0.0, 0.0, 0.0], ["Ir", 0.1408, 0.429, 0.5884], ["Ir", 0.8592, 0.571, 0.4116], ["Ir", 0.4271, 0.7891, 0.2039], ["Ir", 0.5729, 0.2109, 0.7961], ["Te", 0.0515, 0.0503, 0.1832], ["Te", 0.9485, 0.9497, 0.8168], ["Te", 0.1979, 0.4701, 0.7754], ["Te", 0.8021, 0.5299, 0.2246], ["Te", 0.2202, 0.3086, 0.413], ["Te", 0.7798, 0.6914, 0.587], ["Te", 0.3718, 0.7367, 0.0193], ["Te", 0.6282, 0.2633, 0.9807], ["Te", 0.4793, 0.8361, 0.3865], ["Te", 0.5207, 0.1639, 0.6135]]}, "notes_on_the_results": {"doubts": ["The mean Hall coefficient's sign depends on the scattering: r²SCAN's for equal paths is the opposite of that for equal times, and so may be wrong.", "In r²SCAN its ρλ differs 5-fold between directions, so a polycrystal's Hall coefficient can lie far from this mean."]}, "run_times": ["r²SCAN relaxation of the crystal, with a search for lower electronic states, in our DFT code (15 atoms): 2,753 s on 32 vCPUs (Intel Xeon).", "r²SCAN Fermi sheets at 295 K, with their orbits in a magnetic field, in our DFT code, in which at least one calculation stopped for want of memory: 429 s on 16 vCPUs (Intel Xeon).", "r²SCAN Fermi sheets at 295 K, with their orbits in a magnetic field, in our DFT code (15 atoms): 152 s on 16 vCPUs (AMD EPYC).", "r²SCAN Fermi sheets at 0 K, with their orbits in a magnetic field, in our DFT code, 2 runs (15 atoms): 167 to 318 s each on 16 vCPUs (AMD EPYC).", "PBEsol Fermi sheets at 295 K, with their orbits in a magnetic field, in our DFT code, in which at least one calculation stopped for want of memory: 185 s on 16 vCPUs (AMD EPYC).", "PBEsol Fermi sheets at 295 K, with their orbits in a magnetic field, in our DFT code (15 atoms): 67 s on 16 vCPUs (AMD EPYC).", "LAK Fermi sheets at 295 K, with their orbits in a magnetic field, in our DFT code, in which at least one calculation stopped for want of memory: 330 s on 16 vCPUs (Intel Xeon).", "LAK Fermi sheets at 295 K, with their orbits in a magnetic field, in our DFT code (15 atoms): 213 s on 16 vCPUs (Intel Xeon).", "HSE06 Fermi sheets at 295 K, with their orbits in a magnetic field, in our DFT code (15 atoms): 1,143 s on 16 vCPUs (AMD EPYC 9755).", "r²SCAN with spin–orbit coupling Fermi sheets at 295 K, with their orbits in a magnetic field, in our DFT code, in which at least one calculation stopped for want of memory, 2 runs: 198 to 447 s each on 16 vCPUs (AMD EPYC, Intel Xeon).", "r²SCAN with spin–orbit coupling Fermi sheets at 295 K, with their orbits in a magnetic field, in our DFT code (15 atoms): 229 s on 32 vCPUs (AMD EPYC).", "r²SCAN Fermi sheets at 295 K, for the sum over their triangles, in our DFT code (15 atoms): 558 s on 16 vCPUs (AMD EPYC).", "PBEsol Fermi sheets at 295 K, for the sum over their triangles, in our DFT code (15 atoms): 941 s on 16 vCPUs (Intel Xeon).", "LAK Fermi sheets at 295 K, for the sum over their triangles, in our DFT code (15 atoms): 550 s on 16 vCPUs (AMD EPYC).", "r²SCAN with spin–orbit coupling Fermi sheets at 295 K, for the sum over their triangles, in our DFT code, in which at least one calculation stopped for want of memory: 369 s on 16 vCPUs (Intel Xeon).", "r²SCAN with spin–orbit coupling Fermi sheets at 295 K, for the sum over their triangles, in our DFT code, in which at least one calculation stopped for want of memory (15 atoms): 437 s on 32 vCPUs (AMD EPYC).", "r²SCAN with spin–orbit coupling Fermi sheets at 295 K, for the sum over their triangles, in our DFT code (15 atoms): 2,880 s on 32 vCPUs (Intel Xeon)."]}